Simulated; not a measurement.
{"formula": "NiCl2", "space_group": "R-3m", "property": "relaxed structure and ground state", "method": {"name": "PBE0", "program": "dft", "in_general": "The crystal is relaxed with density functional theory in a plane-wave PAW code, using PBE0, a hybrid functional with a quarter of exact exchange, with spin. DFT starts from a learned potential's guess (PET-MAD or PET-OMat) where that lies near the starting structure, and from the starting structure too where the guess goes far. A few collinear magnetic orders are tried wherever a moment survives, and the relaxation keeps the starting symmetry unless such an order lowers it. All this is at 0 K, for perfectly ordered crystals, without zero-point energy, spin–orbit coupling, a Hubbard U or long-range dispersion forces. Here r²SCAN relaxes each crystal first and searches its magnetic orders. PBE0 then relaxes it again on a coarser k-mesh, and its energy is corrected to the usual mesh by the change that r²SCAN shows between the two. In HSE06, where we tested it, that leaves an error of about 2 meV per atom in an insulator, and up to 20 in a metal. Where both functionals give a crystal no moments and a gap of over 0.15 eV, and r²SCAN shows that the coarser mesh displaces its structure, that is corrected in the same way.", "caveats": ["Elemental Ni's magnetic order and energy are in doubt, since its d orbitals have several states. In our tests in HSE06, a ferromagnet of lower symmetry lay 0.05 eV per atom below the cubic one that was compared."]}, "notes": ["Elemental Ni's magnetic order and energy are in doubt, since its d orbitals have several states. In our tests in HSE06, a ferromagnet of lower symmetry lay 0.05 eV per atom below the cubic one that was compared."], "values": {"volume_Å3_per_atom": 23.31, "density_g_per_cm3": 3.08, "formation_energy_eV_per_atom": -1.276, "band_gap_eV": 5.02, "least_direct_gap_eV": 5.13, "magnetic_order": "antiferromagnetic", "net_spin_moment_μB_per_formula_unit": 0.0, "largest_atomic_spin_moment_μB": 1.68}, "structure": {"cell": {"a": 3.491, "c": 19.877}, "sites": [["Ni", "3a", 0, 0, 0], ["Cl", "6c", 0, 0, 0.2671]], "relaxed_in": "PBE0", "starting_structure": "a measured one from the Crystallography Open Database", "before_relaxation": {"space_group": "R-3m", "cell": {"a": 3.483, "c": 17.4}, "sites": [["Ni", "3a", 0, 0, 0], ["Cl", "6c", 0, 0, 0.2551]]}}, "measured": ["Measured at an unlisted temperature: a = 3.483 Å and c = 17.400 Å (Ferrari et al., Acta Crystallographica 16, 846, 1963; COD 2310380). The relaxed volume is 14.8% larger. In the measured cell, the relaxed fractional coordinates put every atom within 0.21 Å of its measured place."], "notes_on_the_results": {"notes": ["Relaxed NiCl₂: space group R-3m, 3 atoms in the primitive cell, 23.31 Å³ per atom, 3.08 g/cm³", "Neighbours: Ni has 6 Cl at 2.41 Å [NiCl₆ octahedron]. Cl has 3 Ni at 2.41 Å. The shortest Ni–Ni distance is 3.49 Å.", "The strongest bonds, judged by their lengths, form layers, and the shortest contact between those is Cl–Cl at 4.47 Å.", "Formation energy: −1.276 eV per atom, from fcc Ni (space group Fm-3m, antiferromagnetic in the lowest state that our search found in PBE0, unlike the real metal) and Cl₂ molecules.", "Magnetism: antiferromagnetic, with no net moment. Spins are parallel out to 6.05 Å, and opposed in all of the Ni–Ni pairs at 6.93 Å and in none at 6.98 Å. The spins form alternating (001) layers, 6.6 Å apart. The moments within atomic spheres, whose radii are about 0.4 of each atom's shortest bond and so grow with it, are Ni ±1.68, Cl ±0.14 μB. r²SCAN searched the magnetic orders from nine collinear starts, and its best with opposed spins was then relaxed in PBE0, as were parallel spins. In PBE0 it lies 0.1 meV per Ni below them, give or take 12 on these k-meshes, which is too little to rank them. So that difference isn't given as the energy between orders. In r²SCAN itself, the best order with opposed spins lies 0.9 meV per Ni below parallel spins.", "r²SCAN had relaxed the crystal to 20.82 Å³ per atom.", "Band gap (PBE0): 5.02 eV, indirect. The least direct gap is 5.13 eV. That is in the zone of the magnetic cell, which is twice as large as the crystal's primitive cell and folds its bands. On this structure r²SCAN's gap is 2.38 eV, and its least direct gap is 2.55 eV."]}, "run_times": {"this_calculation": ["r²SCAN single point, 17 runs: from 2 s (3 atoms, 108 k-points, light settings) to 16 s (12 atoms, 64 k-points, spin-polarised, light settings) on 4 vCPUs, summing to 1.8 min.", "r²SCAN relaxation, 2 runs (3 atoms, spin-polarised): 14 s (578 k-points, 2 steps) and 22 s (196 k-points, 10 steps) on 4 vCPUs (AMD EPYC).", "r²SCAN relaxation (6 atoms, 289 k-points, spin-polarised, 5 steps): 14 s on 16 vCPUs (AMD EPYC).", "PBE0 single point, 4 runs (spin-polarised): from 12 s (3 atoms, 98 k-points) to 27 s (6 atoms, 49 k-points) on 16 vCPUs, summing to 80 s.", "PBEsol+U single point, 2 runs (spin-polarised): 2 s (6 atoms, 25 k-points) and 2 s (3 atoms, 49 k-points) on 4 vCPUs.", "PBE0 relaxation, 4 runs (spin-polarised): from 23 s (3 atoms, 81 k-points, 2 steps) to 4.1 min (6 atoms, 49 k-points, 10 steps) on 16 vCPUs (AMD EPYC), summing to 6.8 min.", "r²SCAN single point with band energies, 3 runs (6 atoms, 289 k-points, spin-polarised): from 20 s (bands at 60 k-points) to 37 s (bands at 42 k-points) on 4 vCPUs (AMD EPYC), summing to 88 s.", "PBE0 single point with band energies (6 atoms, 64 k-points, bands at 7 k-points, spin-polarised): 2.4 min on 16 vCPUs (Intel Xeon).", "Together these used 3.1 vCPU-hours."]}}